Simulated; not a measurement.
{"formula": "Ag2Ga2SeS3", "space_group": "C2", "property": "large polarons", "method": {"name": "r²SCAN, by Fröhlich's model and Feynman's solution of it, from the band masses, the Born charges and the vibrations at Γ", "program": "dft", "known_error": "In our tests on six simple semiconductors and halides, the electrons' coupling lay within 20% of the value that follows from measurements in five (listed by Devreese, arXiv:cond-mat/0004497) and was half of it in CuCl (whose measured phonon we took from memory), and holes, edges of d or f bands and compounds of Pb, Bi or Po weren't tested."}, "notes": ["Spin–orbit coupling is left out. Where an edge is made of the levels of Se, other than s levels, it can change that carrier's mass severalfold, and the other values change with the mass.", "Masses are in electron masses, at the polar phonons' energy from each band edge, and α is the Fröhlich coupling. The model leaves out short-range forces, which can trap a carrier whatever its α.", "The remaining notes are on the crystal's structure and ground state.", "r²SCAN puts Cu's and Ag's filled d levels too high, so such a compound's gap is typically 0.6 to 1.1 eV too narrow, and can close."], "caution": "Some of these results are doubtful; see the notes after them.", "values": {"electron_frohlich_coupling": 0.384, "electron_polaron_binding_meV": 13, "electron_polaron_mass_m_e": 0.18, "hole_frohlich_coupling": 0.786, "hole_polaron_binding_meV": 27, "hole_polaron_mass_m_e": 0.76, "mean_longitudinal_polar_phonon_meV": 34}, "structure": {"cell": {"a": 11.988, "b": 5.764, "c": 5.876, "beta": 118.56}, "sites": [["Ag", "4c", 0.1349, 0, 0.871], ["Ga", "4c", 0.1261, 0.4826, 0.3805], ["Se", "2a", 0, 0.7102, 0], ["S", "2b", 0, 0.2735, 0.5], ["S", "4c", 0.2489, 0.2325, 0.2919]], "relaxed_in": "r²SCAN", "starting_structure": "a calculated one from the Materials Project"}, "ground_state": {"method": "r²SCAN", "program": "dft", "energy_above_hull_meV_per_atom": 3, "magnetic_order": "none"}, "notes_on_the_results": {"notes": ["ε∞ is 6.59 and ε₀ is 9.46, and 1/ε∞ − 1/ε₀, as a mean over directions, is 0.0461. The longitudinal polar modes that screen most lie between 19 and 47 meV.", "Electrons, at Γ: the conductivity mass is 0.16, and α uses ⟨√m⟩² = 0.16. Summed over the polar modes, α is 0.38, and with a mean phonon of 34 meV the length √(ħ/2mω) is 26.5 Å. The polaron is bound by 13.0 meV, and its mass is 0.18.", "Holes, at Γ: the conductivity mass is 0.64, and α uses ⟨√m⟩² = 0.68. Summed over the polar modes, α is 0.79, and with a mean phonon of 33 meV the length √(ħ/2mω) is 12.9 Å. The polaron is bound by 26.6 meV, and its mass is 0.76. With the band's anisotropy, the coupling adds to the polaron's mass, to first order, as α = 1.03 would in a round band. By direction and band, the masses run from about 0.19 to 1.8 or more, so one mass stands for them only roughly.", "Each band within 0.12 eV of an edge is calculated out to 0.4 Å⁻¹ from it, and interpolated smoothly between the calculated directions. The conductivity mass is from the carriers' mean squared speed in those bands, by Boltzmann's weights. Their kT is set to two fifths of the phonons' energy, so that a parabolic band's current would be carried at that energy.", "For the coupling and the range of masses, a band is taken as a parabola in each direction, which understates α and the polaron's mass where it flattens further out. Where it doesn't reach the phonons' energy, the parabola is fitted where it comes nearest to that, and is rough. In the coupling, a split-off band counts by its Boltzmann factor at 300 K, or is left out if it's over 0.04 eV away and flat in some direction. A polaron's mass is the conductivity mass times the factor that Feynman's whole solution gives for the ellipsoid that best fits its band.", "With so narrow a calculated gap, ε∞ and a light band's mass can be far off, and the polarons' values with them."]}, "run_times": {"this_property": ["r²SCAN DFPT Γ-point phonons, permittivity and Born charges with their ground state (8 atoms, 128 k-points, 480-point k-mesh for the field's response in a reduced basis): 7.3 min on 16 vCPUs (AMD EPYC).", "r²SCAN single point with band energies, 3 runs (8 atoms, 60 k-points): from 12 s (bands at 10 k-points) to 36 s (bands at 105 k-points) on 4 vCPUs (Intel Xeon), summing to 62 s.", "Together these used 2.0 vCPU-hours."]}}